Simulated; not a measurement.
{"formula": "Mn5O8", "space_group": "R-3m", "property": "magnetic ordering temperature, exchange couplings and magnons", "method": {"name": "r²SCAN+U (U = 1.7 eV on Mn) fit to collinear orders' energies, with a classical Monte Carlo", "program": "The DFT code and UppASD 6.0.2", "known_error": "On oxides and fluorides with a U it was mostly too low, and came within a quarter of the measured ordering temperature for 7 of 9 in our first test but only 1 of 11 in a second, where it gave 0.1 to 2 times the measured one, and it was far too high for a ferromagnetic iodide."}, "notes": ["These values belong to the calculated collinear order, which may well not be the real one, and another order would have others.", "The couplings are from the energies of collinear orders, with the relaxed crystal held. 24 runs were made, in cells of up to 26 atoms. The k-meshes have 64 to 125 points.", "The Curie–Weiss temperature is much rougher than an ordering temperature, and can have the wrong sign where couplings compete.", "A coupling's neighbours are the number of such pairs that an atom of its first site has, on average.", "With a U the couplings and magnons may still be too strong. Classical spins order too low, which can hide that in the temperature.", "An element's sites are numbered as they come in the structure.", "The remaining notes are on the crystal's structure and ground state.", "In our tests on oxides of divalent Mn or Ni, the gap in r²SCAN with a U was mostly too narrow, by up to 1.8 eV.", "r²SCAN+U can choose the wrong magnetic order, or give one to a crystal that really has none."], "caution": "Some of these results are doubtful; see the notes after them.", "structure": {"cell": {"a": 5.861, "c": 15.595}, "sites": [["Mn", "3a", 0, 0, 0], ["Mn", "3b", 0, 0, 0.5], ["Mn", "9d", 0.5, 0, 0.5], ["O", "6c", 0, 0, 0.2287], ["O", "18h", 0.1506, 0.8494, 0.1011]], "relaxed_in": "r²SCAN+U (U = 1.7 eV on Mn)", "starting_structure": "a calculated one from the Alexandria database"}, "values": {"curie_temperature_K": null, "mean_field_temperature_K": 221, "curie_weiss_temperature_K": -45, "model_keeps_the_order": null, "magnon_bandwidth_meV": null, "mean_spins_with_what_they_induce_μB": {"Mn1": 5.0, "Mn2": 5.0, "Mn3": 3.0}, "chief_couplings": [{"pair": "Mn2–Mn3", "distance_Å": 2.93, "neighbours": 6, "spins": "opposed", "J_meV": -7.3}, {"pair": "Mn2–Mn3", "distance_Å": 5.47, "neighbours": 6, "spins": "opposed", "J_meV": 0.7}, {"pair": "Mn3–Mn3", "distance_Å": 2.93, "neighbours": 4, "spins": "parallel", "J_meV": 11.4}, {"pair": "Mn1–Mn3", "distance_Å": 3.1, "neighbours": 6, "spins": "parallel", "J_meV": -2.2}, {"pair": "Mn1–Mn2", "distance_Å": 4.27, "neighbours": 6, "spins": "opposed", "J_meV": -3.3}, {"pair": "Mn1–Mn1", "distance_Å": 6.2, "neighbours": 6, "spins": "parallel", "J_meV": 1.4}, {"pair": "Mn2–Mn2", "distance_Å": 6.2, "neighbours": 6, "spins": "parallel", "J_meV": 1.4}]}, "ground_state": {"method": "r²SCAN+U", "program": "dft", "energy_above_hull_meV_per_atom": 100, "magnetic_order": "ferrimagnetic", "kind_of_order_is_decided_in_this_method": false}, "notes_on_the_results": {"notes": ["They are fitted to E = −Σ J e·e over pairs of unit vectors, so a positive J favours parallel spins. There are 16 couplings, out to 6.2 Å, which take in those of longer bonds. Of the couplings, 9 are too small to tell from none, and taken as none. The fit has no separate term for one bond within that reach, at 6.20 Å, so its coupling is either missing or taken in by others. The fit misses the energies by 0.73 meV per spin, where those energies span 33 meV per spin. With only 7 of the couplings it misses by 1.3, so the others may be standing in for something else, and the results are rough.", "All of one atom's couplings add up to: Mn1 +14.8, Mn2 +67.8, Mn3 +54.2 meV. In such a sum each counts as positive where it favours this order. In the model, parallel spins lie 24 meV per spin above this order, with the structure held.", "Cooled in UppASD, the model ends in a spiral or canted state, 0.18 meV per spin below this order. That gain is 0.7% of the cooled state's energy. In that state the Mn1–Mn3 pairs at 3.10 Å that are parallel in this order have a mean cosine of +0.56, and the Mn2–Mn3 pairs at 5.47 Å that are opposed in this order have a mean cosine of +0.02. The gain is under twice what the fit misses its own energies by, so it doesn't show which state is really lower.", "In a classical Monte Carlo (UppASD) the cooled state orders at 109 K, against 221 K in mean field. Since that state isn't the collinear order that was calculated, only the mean-field figure, which is nearly the same for both, is given as a value. In a ferrimagnet the Curie–Weiss temperature describes only the susceptibility far above the transition, and says little about the transition itself.", "With the same couplings, quantum spins that all had one S would have mean-field and Curie–Weiss temperatures (S + 1)/S times as large as these classical ones. But the model's moments differ in size, and if the real spins do too, no such factor holds.", "The remaining notes are on the crystal's structure and ground state.", "The crystal lies 100 meV per atom above another structure of this formula, a measured one (COD 1514100) in space group C2/m.", "The magnetic order is undecided, since the runs disagree on how the lowest states rank."]}, "run_times": {"this_property": ["r²SCAN+U single point, 10 runs (spin-polarised): from 17 s (13 atoms, 5×5×5 k-mesh) to 53 s (26 atoms, 64 k-points) on 4 vCPUs (Intel Xeon), summing to 4.8 min.", "r²SCAN+U single point, 14 runs (26 atoms, 64 k-points, spin-polarised): 12 to 83 s each on 16 vCPUs, summing to 7.4 min.", "UppASD, classical Heisenberg Monte Carlo temperature scan with the model's ground state (5 spins and 36 couplings per cell, supercells of some thousands of spins): 27 s on 16 vCPUs (Intel Xeon).", "Together these used 2.4 vCPU-hours."]}}